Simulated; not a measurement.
{"formula": "ZnS", "space_group": "P6_3mc", "property": "electric field gradients and quadrupole couplings", "method": {"name": "r²SCAN", "program": "dft", "known_error": "In our tests on 74 crystals, 83 quadrupole couplings of various elements lay typically 10% from the measured ones, and within 25% four times in five, though small ones can be far off."}, "notes": ["The gradients are for atoms at rest. Vzz is the tensor's principal value of largest size. A coupling is the size of eQVzz/h, for the isotope's tabulated quadrupole moment Q (Stone, IAEA, INDC(NDS)-0833, 2021). A site's number counts its element's sites in the structure's order.", "The remaining notes are on the crystal's structure and ground state.", "The gap in r²SCAN is typically 20 to 30% too narrow, by our tests."], "values": {"sites": {"Zn1": {"Vzz_1e21_V_per_m2": 0.0}, "Zn2": {"Vzz_1e21_V_per_m2": 0.0}, "Zn3": {"Vzz_1e21_V_per_m2": 0.0}, "Zn4": {"Vzz_1e21_V_per_m2": 0.0}, "Zn5": {"Vzz_1e21_V_per_m2": 0.0}, "Zn6": {"Vzz_1e21_V_per_m2": 0.017, "asymmetry": 0.0, "Vzz_axis": "along c (towards a neighbouring S)", "isotope": "67Zn", "quadrupole_coupling_size_MHz": 0.05, "highest_NQR_line_MHz": 0.015}, "Zn7": {"Vzz_1e21_V_per_m2": 0.032, "asymmetry": 0.0, "Vzz_axis": "along c (towards a neighbouring S)", "isotope": "67Zn", "quadrupole_coupling_size_MHz": 0.095, "highest_NQR_line_MHz": 0.029}, "Zn8": {"Vzz_1e21_V_per_m2": 0.0}, "Zn9": {"Vzz_1e21_V_per_m2": 0.0}, "Zn10": {"Vzz_1e21_V_per_m2": -0.085, "asymmetry": 0.0, "Vzz_axis": "along c (towards a neighbouring S)", "isotope": "67Zn", "quadrupole_coupling_size_MHz": 0.251, "highest_NQR_line_MHz": 0.075}, "S1": {"Vzz_1e21_V_per_m2": 0.0}, "S2": {"Vzz_1e21_V_per_m2": 0.0}, "S3": {"Vzz_1e21_V_per_m2": 0.0}, "S4": {"Vzz_1e21_V_per_m2": 0.0}, "S5": {"Vzz_1e21_V_per_m2": 0.0}, "S6": {"Vzz_1e21_V_per_m2": 0.073, "asymmetry": 0.0, "isotope": "33S", "quadrupole_coupling_size_MHz": 0.122, "highest_NQR_line_MHz": 0.061}, "S7": {"Vzz_1e21_V_per_m2": 0.008, "asymmetry": 0.0, "isotope": "33S", "quadrupole_coupling_size_MHz": 0.013, "highest_NQR_line_MHz": 0.007}, "S8": {"Vzz_1e21_V_per_m2": 0.0}, "S9": {"Vzz_1e21_V_per_m2": 0.0}, "S10": {"Vzz_1e21_V_per_m2": 0.196, "asymmetry": 0.0, "isotope": "33S", "quadrupole_coupling_size_MHz": 0.329, "highest_NQR_line_MHz": 0.165}}}, "structure": {"cell": {"a": 3.811, "c": 62.244}, "sites": [["Zn", "2a", 0, 0, 0], ["Zn", "2a", 0, 0, 0.15], ["Zn", "2a", 0, 0, 0.2999], ["Zn", "2b", "1/3", "2/3", 0.05], ["Zn", "2b", "1/3", "2/3", 0.1999], ["Zn", "2b", "1/3", "2/3", 0.3499], ["Zn", "2b", "1/3", "2/3", 0.45], ["Zn", "2b", "1/3", "2/3", 0.6], ["Zn", "2b", "1/3", "2/3", 0.7499], ["Zn", "2b", "1/3", "2/3", 0.9], ["S", "2a", 0, 0, 0.0375], ["S", "2a", 0, 0, 0.1874], ["S", "2a", 0, 0, 0.3374], ["S", "2b", "1/3", "2/3", 0.0875], ["S", "2b", "1/3", "2/3", 0.2374], ["S", "2b", "1/3", "2/3", 0.3874], ["S", "2b", "1/3", "2/3", 0.4875], ["S", "2b", "1/3", "2/3", 0.6375], ["S", "2b", "1/3", "2/3", 0.7874], ["S", "2b", "1/3", "2/3", 0.9375]], "relaxed_in": "r²SCAN", "starting_structure": "a calculated one from the Materials Project"}, "ground_state": {"method": "r²SCAN", "program": "dft", "energy_above_hull_meV_per_atom": 0, "magnetic_order": "none"}, "notes_on_the_results": {"notes": ["At Zn1, Zn2, Zn3, Zn4, Zn5, Zn8, Zn9, S1, S2, S3, S4, S5, S8 and S9, Vzz is under 0.005 in size, and is counted as zero."]}, "run_times": {"this_property": ["r²SCAN single point with electric field gradients (40 atoms, 100 k-points): 18 s on 16 vCPUs (AMD EPYC)."]}}